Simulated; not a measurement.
{"material": "amorphous Zr₀.₇Zn₀.₃O₁.₇ on 4H-SiC", "family": "amorphous insulators on GaN and silicon carbide", "design": {"channel": "4H-SiC", "host": "Zr", "guest": "Zn", "share": 0.3, "nitrogen": 0}, "what": "band alignment of amorphous Zr₀.₇Zn₀.₃O₁.₇ on 4H-SiC(0001)", "method": "The line-up is the mean of 10 stacks in r²SCAN, and the insulator's edges are the median of 6 vibrating cells in dielectric-dependent PBE0. All were quenched with the learned potential PET-MAD. The channel's edges are HSE06's, with spin–orbit coupling. The code is our DFT code, but for the channel's lattice and spin–orbit shift and the permittivity, which are VASP's. The interfaces are abrupt, with no interlayer. A stack has a gap if r²SCAN gives it over 0.3 eV at its one k-point. The others are averaged in, and the barriers are unsound if they are the majority. The optical permittivity is from r²SCAN in VASP.", "check_against_measurements": {"summary": "Barriers for holes were compared with 18 photoemission values from three groups, mostly of simple oxides on GaN. A change of insulator within one group's values was 0.63 eV off, against 1.03 eV for predicting no change, but among the metal oxides alone it was hardly better than predicting no change. Barriers for electrons failed the same check (1.6 eV off, no better than no change), and oxynitrides, the interface's own dipole and the other properties are unchecked.", "properties": {"barrier for holes": {"bar": "missed, with an error in a change of 0.63 eV, where 0.5 was allowed and predicting no change gives 1.03", "least_change_taken_as_resolved": "0.65 eV"}}, "failed": {"barrier for electrons": "an error in a change of 1.63 eV, against a bar of 0.50 and 1.60 for predicting no change"}}, "known_limit": "Against 12 measured cases on GaN and SiC, ten of this method's conduction edges were within about 0.8 eV, as often high as low. MgO's was about 3 eV too low, and that of an oxide of Al and Ti 1.5 eV too high. So a change in the barrier for electrons between insulators was no better than predicting none.", "caveats": ["By our own rule, a cell is partly crystallised if its cations' strongest Bragg peak is over half a perfect crystal's. Glassy ones have 0.15 to 0.4 of it, and some lie between.", "The hybrid's gaps of these glasses can miss those of real films by about 2 eV either way. Silica's is 9.9 eV against a measured 8.9 (Afanas'ev and Stesmans, 2000), and MgO's barriers on GaN are 2.3 eV for holes and 0.1 for electrons, against a measured 1.2 and 2.8 (Supardan and colleagues, 2019)."], "percent_of_stacks_with_a_gap": 100.0, "channel_gap_ev": 3.137, "values": {"electron_barrier_ev": 0.328, "hole_barrier_ev": 2.022, "insulator_gap_ev": 5.488, "density_g_cm3": 5.289, "optical_permittivity": 4.337}, "standard_errors_of_sampling": {"electron_barrier_ev": 0.115, "hole_barrier_ev": 0.071, "insulator_gap_ev": 0.104, "density_g_cm3": 0.059, "optical_permittivity": 0.056}, "partly_crystallised_but_counted_with_the_rest": {"stacks": "3 of 10", "cells_of_the_glass": "0 of 6"}, "definitions": "The barrier for holes is the channel's valence edge less the insulator's, and that for electrons is the insulator's conduction edge less the channel's. By our own rule, the glass's valence edge passes over one filled level for every 20 anions, which in oxides usually puts it 0.2 to 0.7 eV under the highest, and with nitrogen can put it further. Its conduction edge passes over up to as many empty levels that are spread over fewer than ten atoms.", "run_times": ["r²SCAN and HSE06 on the channel's crystal in our DFT code (8 atoms): 8 s on 16 vCPUs (Intel Xeon).", "melt, quench and vibrations of the glass with PET-MAD, 6 runs (108 atoms): 2,171 to 2,923 s each on 4 vCPUs (AMD EPYC).", "r²SCAN relaxation of the glass in our DFT code, 6 runs (108 atoms): 255 to 839 s each on 16 vCPUs (Intel Xeon).", "levels of the glass in our DFT code, once with HSE06 and twice with dielectric-dependent PBE0, 6 runs (108 atoms): 360 to 700 s each on 16 vCPUs (Intel Xeon).", "melt and quench of the insulator on the channel with PET-MAD, 10 runs (280 atoms): 532 to 2,054 s each on 16 vCPUs (AMD EPYC, Intel Xeon).", "r²SCAN relaxation of the stack in our DFT code, 10 runs (376 atoms): 250 to 514 s each on 16 vCPUs (Intel Xeon)."]}